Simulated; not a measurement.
{"formula": "CeOBr2", "space_group": "P2_1/m", "property": "band gap", "method": {"name": "HSE06, without phonons or spin–orbit coupling, but for the values that name the coupling", "program": "dft", "known_error": "In our three tests on gaps that end in an empty f level, HSE06 without spin–orbit coupling lay 0 to 1.1 eV above the measured optical gap."}, "notes": ["HSE06's band edges were sought on its k-mesh, at points where the ground state's bands lie at or near their edges, and where its own levels pointed to a narrower gap. So a place that symmetry doesn't fix is usually taken from those bands, and is only rough.", "The change that spin–orbit coupling makes to the gap is from HSE06 made self-consistent with it.", "Coordinates of k are in the reciprocal axes of the conventional cell."], "caution": "The crystal's structure or ground state is in some doubt; see the notes after the results.", "values": {"band_gap_eV": 2.22, "gap_type": "indirect, but nearly direct", "valence_top_at": "zone-boundary point k = (0.5, 0, −0.5)", "conduction_bottom_at": "near k = (0.5, 0.37, −0.5)", "least_direct_gap_eV": 2.24, "least_direct_gap_at": "Γ", "band_gap_with_spin_orbit_eV": 1.98, "gap_type_with_spin_orbit": "direct", "valence_top_with_spin_orbit_at": "Γ", "conduction_bottom_with_spin_orbit_at": "Γ", "least_direct_gap_with_spin_orbit_eV": 1.98}, "structure": {"cell": {"a": 6.763, "b": 3.8, "c": 8.536, "beta": 115.84}, "sites": [["Ce", "2e", 0.1309, 0.25, 0.3927], ["O", "2e", 0.8571, 0.25, 0.4728], ["Br", "2e", 0.1578, 0.25, 0.8759], ["Br", "2e", 0.5819, 0.25, 0.7026]], "relaxed_in": "r²SCAN+rVV10", "starting_structure": "a guess, made by putting other elements into another crystal's structure, and relaxing or resizing it with learned potentials"}, "ground_state": {"method": "r²SCAN+rVV10", "program": "dft", "energy_above_hull_meV_per_atom": 0, "band_gap_eV": 1.28, "magnetic_order": "none"}, "notes_on_the_results": {"notes": ["The remaining notes are on the crystal's structure and ground state.", "The crystal's relaxation moved far from the starting structure."]}, "run_times": {"this_property": ["HSE06 single point with band energies, 2 runs (8 atoms): 87 s (50 k-points, bands at 10 k-points) and 2.4 min (96 k-points, bands at 8 k-points) on 16 vCPUs (AMD EPYC).", "r²SCAN+SOC single point with band energies (8 atoms, 36 k-points, with a search for the band edges over many further k-points): 6 s on 16 vCPUs (AMD EPYC).", "HSE06+SOC single point with band energies (8 atoms, 50 k-points, bands at 2 k-points): 5.8 min on 16 vCPUs (AMD EPYC).", "r²SCAN single point, 2 runs (8 atoms): 5 s (50 k-points) and 8 s (200 k-points) on 4 vCPUs (AMD EPYC).", "r²SCAN single point with band energies, 3 runs (8 atoms, 50 k-points): from 5 s (bands at 20 k-points) to 10 s (bands at 118 k-points) on 4 vCPUs (AMD EPYC), summing to 23 s.", "Together these used 2.6 vCPU-hours."]}}